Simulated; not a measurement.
{"formula": "MgZnSi2P4", "space_group": "I-4", "property": "orbital make-up of the electronic states", "method": {"name": "r²SCAN, with Löwdin's projections of the states", "program": "our DFT code", "known_error": "In our tests on 61 crystals, our DFT code and VASP agreed within 0.05 eV on a centre and 1 point on a share nine times in ten, but another choice of orbitals often changes a share by 10 to 60% of itself, and typically moves a centre by 0.1 eV, or by 0.3 for an early metal's d and 0.7 for a metal's p."}, "notes": ["Our DFT code projects the states on free atoms' orbitals, made orthogonal by Löwdin's method, and our own script averages over energy, so counts and shares are approximate.", "A shell's centre is the mean energy of the middle 80% of its filled states, over all its element's atoms, and its marks are the means around their 10% and 90% points. Its count includes its share of the bonds, so a formally empty shell has one too.", "In our tests against measurement (in arXiv:1505.05245 and arXiv:2007.11150), r²SCAN put the d states of Zn and Cd 1.6 to 3.2 eV too high.", "Energies are from the valence-band top, and states are counted down to −17 eV. A shell may have gaps between its marks, so its centre is a mean and needn't be a level. Weight in a distant band can pull a mark far out, and the centre too.", "The shares of the highest filled and the lowest empty state are means over any states that are degenerate with them. Those within 0.3 eV can differ, since a flatter band nearby can outweigh that state.", "The remaining notes are on the crystal's structure and ground state.", "The gap in r²SCAN is typically 20 to 30% too narrow, by our tests."], "caution": "Some of these results are doubtful; see the notes after them.", "structure": {"cell": {"a": 5.526, "c": 10.43}, "sites": [["Mg", "2a", 0, 0, 0], ["Zn", "2c", 0, 0.5, 0.25], ["Si", "2b", 0, 0, 0.5], ["Si", "2d", 0, 0.5, 0.75], ["P", "8g", 0.2201, 0.2414, 0.6288]], "relaxed_in": "r²SCAN", "starting_structure": "a calculated one from the Open Quantum Materials Database"}, "values": {"filled_shells": {"Zn 3d": {"electrons_per_atom": 10.0, "centre_eV": -6.57, "lower_mark_eV": -6.9, "upper_mark_eV": -6.1}, "Si 3p": {"electrons_per_atom": 2.4, "centre_eV": null, "lower_mark_eV": null, "upper_mark_eV": -1.9}, "P 3p": {"electrons_per_atom": 4.2, "centre_eV": -2.66, "lower_mark_eV": -6.2, "upper_mark_eV": -0.6}}, "shares_within_0.3_eV_of_the_valence_band_top_percent": {"P 3p": 89, "Si 3p": 3, "Zn 3d": 2, "the rest": 6}, "shares_within_0.3_eV_of_the_conduction_band_bottom_percent": {"Si 3p": 41, "P 3p": 12, "the rest": 47}, "shares_of_the_highest_filled_state_percent": {"P 3p": 90, "Si 3p": 2, "Zn 3d": 2, "the rest": 5}, "shares_of_the_lowest_empty_state_percent": {"Si 3p": 44, "P 3p": 9, "the rest": 47}}, "ground_state": {"method": "r²SCAN", "program": "our DFT code", "energy_above_hull_meV_per_atom": 16, "magnetic_order": "none"}, "notes_on_the_results": {"notes": ["Part of Si 3p lies far down, among the s bands, which pull its lower mark down to −10.7 eV, and can pull its centre too, which comes out at −5.33 eV, so neither is given as a value.", "The rest of the states lies in shells that aren't named, such as most elements' outer s, or in no orbital, as between the atoms. At the conduction-band bottom it is so large that the named shells are a poor description. Most metals' empty p shells aren't projected on, so their neighbours' counts and shares take in part of that weight."]}, "run_times": {"this_property": ["Our DFT code, r²SCAN single point with density of states (8 atoms, 5×5×5 k-mesh, 12×12×12 k-mesh for the density of states): 12 s on 16 vCPUs (AMD EPYC)."]}}